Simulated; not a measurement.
{"material": "amorphous Al₈₅Hf₁₅ oxide", "family": "amorphous high-κ oxides", "design": {"base": "Al", "second": "Hf", "second_percent": 15, "third": null, "third_percent": 0, "fourth": null, "fourth_percent": 0, "nitrogen": 0}, "nominal_atomic_percent": {"Al": 33.01, "Hf": 5.83, "O": 61.17}, "method": "One cell of this glass, which learned potentials quenched from the melt and DFT then relaxed. One cell's values scatter about the glass's. Springs kept the hot anions from pairing. So fast a quench leaves more disorder than a real glass has, and the composition may really crystallise or unmix. VASP then calculated the cells in r²SCAN+rVV10 at one k-point, without spin. A cell counts as relaxed if no force is over 0.15 eV/Å. A learned potential proposes how the ions follow a strain or a field, and directions in which it slides are pinned. That can leave one cell's modulus a fifth too high. The moduli are Voigt's averages, an upper bound. Neighbours are counted within 1.32 times the cation's usual distance to its three nearest anions, and their means are over the cations. The mean bond length averages each kind of bond's median. The formation energy is from the elements' crystals and molecules, whose runs had their own cutoff and k-meshes, with no correction. The electrons' responses are plain r²SCAN's. The spectrum is of independent electrons on a finer mesh, with the empty bands raised by HSE06's shift. Tauc's line is fitted where α is 30,000 to 200,000 per cm, and no gap is given where it ends well below the cells' lowest transitions. The index is at 633 nm, from ε∞ in a finite field, with that spectrum's dispersion.", "check_against_measurements": {"summary": "Against measurements on dense films and bulk glasses of oxides and oxynitrides, this method's mean error, and its root-mean-square error in a change, were: density 1% low and 5% (45 cases); Young's modulus 18% low and 21% (29 cases); index 1% high and 3% (34 cases); dielectric constant κ 3% low and 37% (76 cases); Tauc gap 13% low and 23% (31 cases, and 1 with no value). Over amorphous materials of all sorts, they were 1% high and 2% for 50 bond lengths, and 1% high and 13% for 53 coordination numbers. No formation energy or thermal conductivity was compared.", "properties": {"density": {"bar": "met", "least_change_taken_as_resolved": "12%"}, "Young's modulus": {"bar": "missed, with an error in a change of 21% (23% among films), against a bar of 11% and 64% for predicting no change", "least_change_taken_as_resolved": "26%"}, "refractive index": {"bar": "missed, with an error in a change of 4.1% among films, against a bar of 3.5% and 19% for predicting no change", "least_change_taken_as_resolved": "7%"}, "dielectric constant κ": {"bar": "missed, with an error in a change of 37% (45% among films), against a bar of 15% and 90% for predicting no change", "least_change_taken_as_resolved": "57%"}, "Tauc gap": {"bar": "missed, with an error in a change of 23%, against a bar of 9% and 39% for predicting no change", "least_change_taken_as_resolved": "26%"}, "mean bond length": {"bar": "missed, with an error in a change of 2.7% among films, against a bar of 2% and 22% for predicting no change", "least_change_taken_as_resolved": "4%"}, "mean coordination number": {"bar": "missed, with an error in a change of 13% (15% among films), against a bar of 10% and 69% for predicting no change", "least_change_taken_as_resolved": "17%"}}}, "atoms_in_the_cell": {"Al": 34, "Hf": 6, "O": 63}, "density_g_per_cm3": 4.426, "youngs_modulus_gpa": 157.262, "mean_coordination": 4.925, "mean_bond_length_angstrom": 1.872, "formation_energy_ev_per_atom": -3.301, "static_dielectric_constant": 10.052, "refractive_index": 1.759, "tauc_gap_ev": 5.835, "bulk_modulus_gpa": 117.386, "shear_modulus_gpa": 61.588, "electronic_dielectric_constant": 3.04, "hse06_gap_between_levels_at_gamma_ev": 5.298, "failures": [], "structure_from_the_learned_potential": {"cubic_cell_side_angstrom": 10.422, "positions_angstrom": {"Al": [[0.505, 2.482, 7.858], [0.497, 5.619, 8.018], [6.862, 9.416, 7.581], [2.881, 4.734, 9.855], [8.37, 2.58, 8.662], [7.276, 7.793, 4.638], [4.489, 6.558, 4.353], [9.936, 1.287, 3.75], [4.645, 8.87, 2.281], [2.05, 0.657, 5.723], [10.056, 7.019, 5.189], [9.524, 8.456, 2.655], [1.752, 8.411, 7.492], [1.872, 3.401, 2.403], [4.527, 1.277, 3.51], [9.654, 9.803, 6.358], [7.121, 10.342, 3.172], [1.965, 7.651, 2.878], [7.738, 6.147, 8.783], [4.31, 10.152, 7.506], [0.147, 10.385, 9.46], [2.838, 3.487, 7.128], [4.363, 3.587, 1.682], [2.607, 7.264, 0.098], [9.429, 3.711, 2.533], [5.217, 6.568, 0.816], [2.393, 6.335, 5.845], [8.646, 1.039, 0.879], [7.049, 4.772, 4.229], [9.31, 3.946, 5.73], [3.083, 10.079, 10.037], [5.38, 7.274, 7.123], [4.239, 3.613, 4.857], [1.46, 0.094, 2.102]], "Hf": [[10.277, 6.061, 0.713], [5.64, 1.093, 0.012], [6.885, 1.662, 5.858], [7.132, 4.224, 0.668], [7.55, 8.68, 0.072], [5.669, 3.893, 8.126]], "O": [[7.174, 0.201, 1.435], [3.683, 7.41, 1.655], [7.918, 8.801, 3.308], [1.504, 0.174, 0.244], [5.654, 0.241, 6.549], [0.163, 7.307, 3.479], [1.914, 1.929, 6.999], [8.078, 0.931, 4.271], [5.583, 7.662, 3.665], [1.93, 6.57, 7.649], [10.065, 1.653, 9.127], [0.299, 9.515, 7.891], [1.187, 7.766, 5.806], [9.359, 1.983, 2.11], [2.759, 6.549, 4.004], [4.277, 10.085, 0.868], [7.557, 3.74, 5.578], [0.593, 4.605, 2.281], [7.696, 7.976, 8.625], [3.222, 1.295, 4.654], [4.041, 0.722, 8.987], [3.435, 3.607, 3.234], [4.08, 6.886, 6.07], [5.402, 4.991, 1.659], [3.983, 6.157, 10.004], [6.586, 8.156, 6.201], [9.125, 4.434, 0.812], [6.829, 2.25, 7.831], [6.199, 5.838, 7.747], [2.752, 9.773, 6.762], [4.61, 3.12, 6.556], [9.049, 8.367, 5.585], [5.053, 8.671, 8.102], [5.382, 10.173, 3.364], [2.578, 9.359, 2.868], [7.657, 4.09, 2.722], [5.488, 3.221, 10.14], [2.803, 3.667, 0.83], [0.292, 0.462, 5.313], [6.895, 6.157, 10.408], [1.228, 7.595, 1.238], [10.254, 10.066, 2.692], [9.0, 7.594, 1.169], [2.697, 4.525, 5.72], [4.929, 1.938, 1.848], [9.898, 3.141, 4.269], [1.512, 5.807, 10.02], [9.588, 6.146, 9.074], [2.492, 8.585, 9.286], [6.706, 10.204, 9.328], [9.229, 10.008, 0.056], [8.071, 6.206, 4.492], [7.737, 4.285, 8.933], [1.233, 4.015, 8.18], [5.328, 5.024, 4.511], [5.945, 8.186, 1.118], [3.684, 3.989, 8.559], [10.123, 5.484, 6.257], [8.18, 0.12, 6.943], [9.408, 2.884, 7.129], [7.73, 2.181, 10.348], [5.607, 2.346, 4.396], [1.371, 1.739, 2.72]]}}, "structure_relaxed_by_dft": {"cubic_cell_side_angstrom": 10.398, "positions_angstrom": {"Al": [[0.555, 2.502, 7.935], [0.497, 5.615, 8.039], [6.853, 9.406, 7.572], [2.749, 4.689, 9.695], [8.363, 2.569, 8.658], [7.27, 7.794, 4.641], [4.477, 6.537, 4.333], [9.897, 1.282, 3.752], [4.641, 8.837, 2.281], [2.046, 0.677, 5.703], [10.01, 6.991, 5.189], [9.498, 8.446, 2.661], [1.746, 8.38, 7.463], [1.881, 3.4, 2.352], [4.495, 1.28, 3.463], [9.626, 9.803, 6.351], [7.09, 10.333, 3.166], [1.951, 7.634, 2.885], [7.726, 6.141, 8.745], [4.282, 10.109, 7.491], [0.144, 10.327, 9.457], [2.945, 3.405, 7.058], [4.349, 3.572, 1.525], [2.588, 7.231, 0.099], [9.42, 3.696, 2.535], [5.174, 6.538, 0.787], [2.381, 6.288, 5.825], [8.62, 1.033, 0.87], [7.048, 4.765, 4.246], [9.304, 3.933, 5.748], [3.074, 10.046, 10.023], [5.361, 7.264, 7.103], [4.245, 3.588, 4.769], [1.457, 0.099, 2.108]], "Hf": [[10.238, 6.055, 0.749], [5.626, 1.086, 10.398], [6.825, 1.672, 5.847], [7.126, 4.228, 0.678], [7.521, 8.639, 0.077], [5.7, 3.897, 8.099]], "O": [[7.146, 0.194, 1.422], [3.661, 7.388, 1.64], [7.891, 8.792, 3.3], [1.497, 0.16, 0.261], [5.62, 0.243, 6.543], [0.146, 7.282, 3.477], [1.921, 1.931, 7.013], [8.051, 0.932, 4.278], [5.569, 7.654, 3.663], [1.941, 6.535, 7.637], [10.048, 1.632, 9.15], [0.288, 9.485, 7.873], [1.183, 7.724, 5.795], [9.31, 1.972, 2.119], [2.747, 6.518, 3.99], [4.277, 10.04, 0.86], [7.544, 3.737, 5.617], [0.596, 4.608, 2.293], [7.682, 7.968, 8.59], [3.226, 1.379, 4.668], [4.016, 0.718, 8.96], [3.456, 3.613, 3.139], [4.068, 6.849, 6.052], [5.395, 4.981, 1.644], [3.927, 6.099, 9.96], [6.556, 8.165, 6.186], [9.126, 4.395, 0.796], [6.821, 2.231, 7.838], [6.209, 5.837, 7.7], [2.734, 9.751, 6.724], [4.697, 3.091, 6.485], [9.027, 8.366, 5.575], [5.022, 8.64, 8.101], [5.355, 10.156, 3.352], [2.573, 9.345, 2.89], [7.664, 4.119, 2.731], [5.451, 3.234, 10.145], [2.742, 3.647, 0.74], [0.293, 0.477, 5.306], [6.877, 6.152, 10.36], [1.213, 7.601, 1.249], [10.232, 10.048, 2.707], [8.957, 7.574, 1.189], [2.712, 4.472, 5.693], [4.877, 1.917, 1.803], [9.867, 3.128, 4.279], [1.463, 5.844, 10.002], [9.546, 6.137, 9.061], [2.469, 8.563, 9.256], [6.69, 10.173, 9.303], [9.198, 9.963, 0.071], [8.075, 6.199, 4.527], [7.711, 4.273, 8.922], [1.294, 4.025, 8.326], [5.329, 5.014, 4.497], [5.919, 8.144, 1.116], [3.729, 3.965, 8.49], [10.126, 5.463, 6.272], [8.161, 0.151, 6.94], [9.448, 2.932, 7.183], [7.697, 2.182, 10.33], [5.617, 2.339, 4.315], [1.371, 1.748, 2.701]]}}, "run_times": ["melt and quench on the learned potential PET-MAD-S 1.6 (with VASP's single points, to correct its pressure), 3 runs (103 atoms): 3,259 to 3,367 s each on 4 vCPUs (Intel Xeon).", "r²SCAN+rVV10 relaxation in VASP, 6 runs (103 atoms): 239 to 573 s each on 16 vCPUs (AMD EPYC, Intel Xeon).", "r²SCAN response to a field in VASP, 4 runs (103 atoms): 548 to 1,065 s each on 16 vCPUs (AMD EPYC, Intel Xeon).", "r²SCAN+rVV10 force constants in VASP, 4 runs (103 atoms): 384 to 607 s each on 16 vCPUs (AMD EPYC, Intel Xeon).", "r²SCAN+rVV10 elastic constants in VASP, 6 runs (103 atoms): 692 to 1,715 s each on 16 vCPUs (AMD EPYC, Intel Xeon).", "HSE06 levels in VASP, 4 runs (103 atoms): 109 to 140 s each on 16 vCPUs (AMD EPYC, Intel Xeon).", "r²SCAN optical spectrum in VASP, 4 runs (103 atoms): 307 to 468 s each on 16 vCPUs (AMD EPYC, Intel Xeon).", "melt and quench on the learned potential PET-MAD-S 1.6, 3 runs (103 atoms): 2,969 to 3,914 s each on 4 vCPUs (Intel Xeon)."]}